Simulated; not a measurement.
{"formula": "AgCuCdSnSe4", "space_group": "I-4", "property": "phonon spectrum", "method": {"name": "harmonic phonons by finite displacements in r²SCAN+rVV10", "program": "The DFT code for the forces and phonopy 4.13 for the dynamical matrices, with our own scripts for the force constants, their interpolation and the sums", "known_error": "In our tests on crystals that r²SCAN makes metals without moments, the entropy at 298 K was typically 2% from the measured one and at worst 13% too low (13 crystals), the highest optical frequency at Γ, without any longitudinal shift, typically 4% and at worst 14% (14), and the zone's boundary wasn't tested. Those tests had phonopy's usual interpolation, and not this one, which hasn't been tested against measurement. It's least sure for the softest sound waves, which it can make too stiff or too soft, and so for the displacements, above all in layers, chains or molecules."}, "notes": ["The force constants are from frozen waves at 4 distinct wavevectors, on a superlattice that is at least 11 Å across.", "The electrons are smeared by 0.15 eV, which weakens any anomaly that comes from the Fermi surface.", "The sums over the modes are given whether or not the crystal survives to each temperature, and leave out anharmonicity, thermal expansion and the electrons' part.", "The k-points can move a metal's low modes far: in our tests a denser mesh raised one by half in one metal, and made a large imaginary one real in another.", "An instability that the Fermi surface causes between the calculated wavevectors could be missed, as could a weak one to a uniform strain.", "The Debye temperature is that of a Debye spectrum with the same mean frequency, and can lie far from the usual one, which rests on the sound waves.", "Wavevectors q are in the reciprocal axes of the conventional cell.", "The values leave out spin–orbit coupling.", "The remaining notes are on the crystal's structure and ground state.", "r²SCAN+rVV10 puts Cu's and Ag's filled d levels too high, so such a compound's gap is typically 0.6 to 1.1 eV too narrow, and can close."], "caution": "Some of these results are doubtful; see the notes after them.", "values": {"has_imaginary_modes": false, "highest_frequency_cm-1": 230, "optical_frequencies_at_gamma_cm-1": [36, 36, 48, 59, 59, 72, 125, 125, 136, 158, 163, 163, 171, 174, 186, 188, 188, 200, 215, 215, 217], "frequencies_at_zone_boundary_cm-1": {"q = (1/2, 1/2, 0)": [27, 34, 34, 34, 40, 45, 57, 58, 108, 112, 115, 124, 159, 163, 170, 174, 178, 183, 185, 191, 199, 217, 218, 220], "q = (0, 0, 1)": [29, 29, 33, 40, 40, 48, 48, 62, 92, 95, 129, 129, 165, 165, 173, 177, 179, 180, 187, 187, 200, 217, 217, 230], "q = (1/2, 0, 1/2)": [32, 35, 36, 45, 49, 55, 64, 68, 94, 103, 120, 124, 160, 163, 171, 174, 179, 182, 188, 191, 194, 210, 224, 227]}, "dispersion_cm-1": {"(ζ, 0, 0)": {"ζ = 0": [0, 0, 0, 36, 36, 48, 59, 59, 72, 125, 125, 136, 158, 163, 163, 171, 174, 186, 188, 188, 200, 215, 215, 217], "ζ = 1/4*": [22, 25, 37, 41, 46, 49, 58, 60, 72, 122, 123, 132, 158, 163, 166, 175, 177, 180, 188, 191, 196, 212, 220, 221], "ζ = 1/2*": [30, 34, 37, 44, 49, 55, 64, 68, 91, 110, 113, 128, 159, 166, 169, 175, 178, 182, 188, 191, 194, 210, 224, 227], "ζ = 3/4*": [32, 32, 33, 44, 45, 52, 55, 63, 96, 99, 120, 128, 162, 169, 170, 176, 177, 179, 187, 190, 197, 215, 222, 226], "ζ = 1": [29, 29, 33, 40, 40, 48, 48, 62, 92, 95, 129, 129, 165, 165, 173, 177, 179, 180, 187, 187, 200, 217, 217, 230]}, "(ζ, ζ, 0)": {"ζ = 0": [0, 0, 0, 36, 36, 48, 59, 59, 72, 125, 125, 136, 158, 163, 163, 171, 174, 186, 188, 188, 200, 215, 215, 217], "ζ = 1/8*": [16, 17, 33, 36, 42, 46, 57, 59, 72, 122, 126, 134, 158, 162, 165, 174, 176, 182, 187, 190, 198, 214, 216, 220], "ζ = 1/4*": [26, 34, 37, 39, 43, 53, 57, 68, 73, 117, 125, 129, 158, 162, 168, 174, 179, 181, 188, 192, 194, 214, 218, 223], "ζ = 3/8*": [30, 34, 36, 37, 45, 50, 54, 60, 95, 114, 122, 125, 159, 163, 170, 174, 179, 182, 188, 190, 197, 215, 219, 222], "ζ = 1/2": [27, 34, 34, 34, 40, 45, 57, 58, 108, 112, 115, 124, 159, 163, 170, 174, 178, 183, 185, 191, 199, 217, 218, 220]}, "(0, 0, ζ)": {"ζ = 0": [0, 0, 0, 36, 36, 48, 59, 59, 72, 125, 125, 136, 158, 163, 163, 171, 174, 186, 188, 188, 200, 215, 215, 217], "ζ = 1/4*": [11, 11, 26, 36, 36, 46, 57, 57, 70, 126, 126, 133, 160, 163, 163, 171, 176, 186, 187, 187, 199, 215, 215, 219], "ζ = 1/2*": [21, 21, 38, 38, 41, 50, 53, 53, 67, 124, 127, 127, 164, 164, 164, 172, 179, 185, 187, 187, 199, 216, 216, 223], "ζ = 3/4*": [27, 27, 36, 39, 39, 49, 49, 63, 73, 110, 128, 128, 165, 165, 169, 174, 180, 183, 187, 187, 199, 217, 217, 228], "ζ = 1": [29, 29, 33, 40, 40, 48, 48, 62, 92, 95, 129, 129, 165, 165, 173, 177, 179, 180, 187, 187, 200, 217, 217, 230]}}, "density_of_states": {"bin_width_cm-1": 20, "percent_of_modes": [0, 13, 16, 5, 2, 6, 7, 2, 19, 16, 6, 6]}, "mean_frequency_cm-1": 128, "mean_frequency_by_element_cm-1": {"Ag": 77, "Cu": 115, "Cd": 98, "Sn": 135, "Se": 149}, "debye_temperature_of_the_mean_frequency_K": 245, "widest_gap_cm-1": 21, "branch_groups": [{"branches": 12, "range_cm-1": [0, 136], "kinetic_energy_percent": {"Se": 30, "Ag": 21, "Cd": 18, "Cu": 17, "Sn": 14}}, {"branches": 9, "range_cm-1": [157, 200], "kinetic_energy_percent": {"Se": 74, "Cu": 11}}, {"branches": 3, "range_cm-1": [210, 230], "kinetic_energy_percent": {"Se": 57, "Sn": 43}}], "zero_point_energy_meV_per_atom": 23.7, "vibrational_free_energy_meV_per_atom": {"50 K": 22, "100 K": 15, "200 K": -12, "298 K": -51, "600 K": -214, "1000 K": -489}, "vibrational_entropy_J_per_K_mol_atoms": {"50 K": 8.4, "100 K": 18.6, "200 K": 33.1, "298 K": 42.5, "600 K": 59.6, "1000 K": 72.3}, "isochoric_heat_capacity_J_per_K_mol_atoms": {"50 K": 10.9, "100 K": 18.4, "200 K": 22.9, "298 K": 24.0, "600 K": 24.7, "1000 K": 24.9}, "isochoric_specific_heat_at_298_K_J_per_g_K": 0.267, "mean_on_site_force_constant_N_per_m": {"Ag": 56, "Cu": 60, "Cd": 88, "Sn": 170, "Se": 121}, "rms_displacement_along_one_axis_at_298_K_Å": {"Ag": 0.187, "Cu": 0.156, "Cd": 0.151, "Sn": 0.115, "Se": 0.129}, "rms_displacement_along_one_axis_at_0_K_Å": {"Ag": 0.056, "Cu": 0.057, "Cd": 0.049, "Sn": 0.041, "Se": 0.046}, "rms_displacement_by_axis_at_298_K_Å": {"Ag": {"c": 0.17, "perpendicular to c": 0.195}, "Cu": {"c": 0.156, "perpendicular to c": 0.156}, "Cd": {"c": 0.138, "perpendicular to c": 0.157}, "Sn": {"c": 0.116, "perpendicular to c": 0.115}, "Se": {"c": 0.129, "perpendicular to c": 0.13}}}, "structure": {"cell": {"a": 5.824, "c": 12.162}, "sites": [["Ag", "2a", 0, 0, 0], ["Cu", "2c", 0, 0.5, 0.25], ["Cd", "2b", 0, 0, 0.5], ["Sn", "2d", 0, 0.5, 0.75], ["Se", "8g", 0.2362, 0.2599, 0.1341]], "relaxed_in": "r²SCAN+rVV10", "starting_structure": "a calculated one from the Open Quantum Materials Database"}, "ground_state": {"method": "r²SCAN+rVV10", "program": "dft", "energy_above_hull_meV_per_atom": 24, "magnetic_order": "none"}, "notes_on_the_results": {"notes": ["For the interpolation, each force constant is shared among its pair's periodic images, with weights that fall as the seventh power of their distance, and the shares are then adjusted to meet Born and Huang's conditions of rotational invariance and zero stress. That leaves the modes at the superlattice's own wavevectors as they were calculated.", "The zone's boundary is listed only where a wave doubles the cell. The softest mode there has 51% of its kinetic energy on Ag, 31% on Se and 15% on Cd, and moves the atoms mostly perpendicular to c. Ag moves furthest.", "It's calculated as a metal, without LO–TO splitting, so if the real crystal has a gap, the top of each band of modes may be too low.", "The dispersion's lines are in the reciprocal axes of the conventional cell, and run from Γ up to the wave that doubles the primitive cell. A point with * is interpolated, which is least sure for the lowest branches, and can make a real mode imaginary, or an imaginary one real."]}, "run_times": {"this_property": ["r²SCAN+rVV10 single point, 59 runs: from 21 s (8 atoms, 512 k-points) to 2.1 min (16 atoms, 256 k-points) on 16 vCPUs (AMD EPYC), summing to 66 min.", "phonopy, phonon spectrum and thermal properties from given force constants (8 atoms): 1 s on 4 vCPUs (Intel Xeon).", "phonopy, phonon spectrum and thermal properties from given force constants (8 atoms): 1 s on 1 vCPU (Intel Xeon).", "phonopy, phonon density of states from given force constants (8 atoms): 1 s on 1 vCPU (Intel Xeon).", "phonopy, phonon dispersion from given force constants (8 atoms): 1 s on 1 vCPU (Intel Xeon).", "Together these used 18 vCPU-hours."]}}